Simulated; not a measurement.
{"formula": "RbVO2(SO4)·3H2O", "space_group": "P2_1", "property": "infrared spectrum", "method": {"name": "r²SCAN, from the harmonic vibrations at Γ and the Born charges", "program": "dft", "known_error": "In our tests of r²SCAN on 200 measured infrared and Raman lines of 41 crystals, half of the frequencies were within 1.6% and nine in ten within 7%, soft ones worst, but no intensity was compared with a measurement."}, "notes": ["By symmetry, the optical modes are 53A + 52B, seen in both Raman and infrared spectra.", "Only a few kinds of bond are examined in naming a mode's motion, so it may also stretch others.", "The lines are at their harmonic, transverse frequencies. Stability away from Γ wasn't calculated. Intensities are areas, averaged over directions and for a mole of the formula as it's written. A relative one has the largest as 100. Brackets give the direction of the field that is absorbed. Only the main shares of the kinetic energy are given.", "Harmonic stretches of bonds to H lie several per cent above the real ones.", "The remaining notes are on the crystal's structure and ground state.", "In a chromate or an alkali metal's vanadate, the gap in r²SCAN can be too wide, as four were by 15 to 23% in our tests."], "values": {"infrared_active_lines": 105, "strongest_line_cm-1": 3087, "its_intensity_km_per_mol": 1709, "total_intensity_km_per_mol": 16427, "highest_polar_longitudinal_frequency_cm-1": 3704, "lines": [{"frequency_cm-1": 44, "symmetry": "A (∥ b)", "relative_intensity": 0, "raman_active": true, "kinetic_energy": "O 43%, Rb 32%"}, {"frequency_cm-1": 60, "symmetry": "A (∥ b)", "relative_intensity": 0, "raman_active": true, "kinetic_energy": "Rb 39%, O 37%"}, {"frequency_cm-1": 72, "symmetry": "B (⊥ b)", "relative_intensity": 0, "raman_active": true, "kinetic_energy": "Rb 67%, O 22%"}, {"frequency_cm-1": 74, "symmetry": "A (∥ b)", "relative_intensity": 0, "raman_active": true, "kinetic_energy": "Rb 63%, O 23%"}, {"frequency_cm-1": 79, "symmetry": "B (⊥ b)", "relative_intensity": 0, "raman_active": true, "kinetic_energy": "Rb 74%, O 16%"}, {"frequency_cm-1": 82, "symmetry": "A (∥ b)", "relative_intensity": 0, "raman_active": true, "kinetic_energy": "O 48%, Rb 40%"}, {"frequency_cm-1": 87, "symmetry": "B (⊥ b)", "relative_intensity": 0, "raman_active": true, "kinetic_energy": "O 73%, Rb 17%"}, {"frequency_cm-1": 89, "symmetry": "A (∥ b)", "relative_intensity": 1, "raman_active": true, "kinetic_energy": "O 45%, Rb 44%"}, {"frequency_cm-1": 100, "symmetry": "B (⊥ b)", "relative_intensity": 1, "raman_active": true, "kinetic_energy": "O 44%, Rb 43%"}, {"frequency_cm-1": 101, "symmetry": "A (∥ b)", "relative_intensity": 0, "raman_active": true, "kinetic_energy": "O 75%"}, {"frequency_cm-1": 109, "symmetry": "A (∥ b)", "relative_intensity": 0, "raman_active": true, "kinetic_energy": "O 66%, Rb 25%"}, {"frequency_cm-1": 112, "symmetry": "B (⊥ b)", "relative_intensity": 0, "raman_active": true, "kinetic_energy": "O 52%, Rb 26%"}, {"frequency_cm-1": 122, "symmetry": "B (⊥ b)", "relative_intensity": 0, "raman_active": true, "kinetic_energy": "O 83%"}, {"frequency_cm-1": 126, "symmetry": "A (∥ b)", "relative_intensity": 0, "raman_active": true, "kinetic_energy": "O 75%"}, {"frequency_cm-1": 130, "symmetry": "B (⊥ b)", "relative_intensity": 0, "raman_active": true, "kinetic_energy": "O 81%"}, {"frequency_cm-1": 144, "symmetry": "B (⊥ b)", "relative_intensity": 0, "raman_active": true, "kinetic_energy": "O 88%"}, {"frequency_cm-1": 149, "symmetry": "A (∥ b)", "relative_intensity": 0, "raman_active": true, "kinetic_energy": "O 87%"}, {"frequency_cm-1": 153, "symmetry": "B (⊥ b)", "relative_intensity": 0, "raman_active": true, "kinetic_energy": "O 82%"}, {"frequency_cm-1": 157, "symmetry": "A (∥ b)", "relative_intensity": 0, "raman_active": true, "kinetic_energy": "O 87%", "motion": "shifts H₂O groups"}, {"frequency_cm-1": 168, "symmetry": "B (⊥ b)", "relative_intensity": 1, "raman_active": true, "kinetic_energy": "O 87%", "motion": "shifts H₂O groups"}, {"frequency_cm-1": 169, "symmetry": "A (∥ b)", "relative_intensity": 1, "raman_active": true, "kinetic_energy": "O 81%"}, {"frequency_cm-1": 181, "symmetry": "A (∥ b)", "relative_intensity": 0, "raman_active": true, "kinetic_energy": "O 86%", "motion": "shifts H₂O groups"}, {"frequency_cm-1": 182, "symmetry": "B (⊥ b)", "relative_intensity": 0, "raman_active": true, "kinetic_energy": "O 75%"}, {"frequency_cm-1": 185, "symmetry": "B (⊥ b)", "relative_intensity": 1, "raman_active": true, "kinetic_energy": "O 85%", "motion": "shifts H₂O groups"}, {"frequency_cm-1": 195, "symmetry": "A (∥ b)", "relative_intensity": 0, "raman_active": true, "kinetic_energy": "O 90%", "motion": "shifts H₂O groups"}, {"frequency_cm-1": 198, "symmetry": "A (∥ b)", "relative_intensity": 1, "raman_active": true, "kinetic_energy": "O 76%"}, {"frequency_cm-1": 200, "symmetry": "B (⊥ b)", "relative_intensity": 2, "raman_active": true, "kinetic_energy": "O 82%"}, {"frequency_cm-1": 205, "symmetry": "B (⊥ b)", "relative_intensity": 2, "raman_active": true, "kinetic_energy": "O 83%", "motion": "shifts H₂O groups"}, {"frequency_cm-1": 208, "symmetry": "A (∥ b)", "relative_intensity": 0, "raman_active": true, "kinetic_energy": "O 84%", "motion": "shifts H₂O groups"}, {"frequency_cm-1": 246, "symmetry": "A (∥ b)", "relative_intensity": 0, "raman_active": true, "kinetic_energy": "O 72%, V 23%"}, {"frequency_cm-1": 249, "symmetry": "A (∥ b)", "relative_intensity": 0, "raman_active": true, "kinetic_energy": "O 86%"}, {"frequency_cm-1": 253, "symmetry": "B (⊥ b)", "relative_intensity": 3, "raman_active": true, "kinetic_energy": "O 75%, V 19%"}, {"frequency_cm-1": 265, "symmetry": "B (⊥ b)", "relative_intensity": 3, "raman_active": true, "kinetic_energy": "O 84%"}, {"frequency_cm-1": 271, "symmetry": "B (⊥ b)", "relative_intensity": 2, "raman_active": true, "kinetic_energy": "O 77%", "motion": "shifts H₂O groups"}, {"frequency_cm-1": 275, "symmetry": "A (∥ b)", "relative_intensity": 0, "raman_active": true, "kinetic_energy": "O 76%, V 17%"}, {"frequency_cm-1": 288, "symmetry": "B (⊥ b)", "relative_intensity": 36, "raman_active": true, "kinetic_energy": "O 68%, V 28%"}, {"frequency_cm-1": 289, "symmetry": "A (∥ b)", "relative_intensity": 0, "raman_active": true, "kinetic_energy": "O 60%, V 34%"}, {"frequency_cm-1": 295, "symmetry": "B (⊥ b)", "relative_intensity": 1, "raman_active": true, "kinetic_energy": "O 83%", "motion": "shifts H₂O groups"}, {"frequency_cm-1": 298, "symmetry": "A (∥ b)", "relative_intensity": 0, "raman_active": true, "kinetic_energy": "O 89%", "motion": "shifts H₂O groups"}, {"frequency_cm-1": 314, "symmetry": "B (⊥ b)", "relative_intensity": 5, "raman_active": true, "kinetic_energy": "O 85%", "motion": "shifts H₂O groups"}, {"frequency_cm-1": 316, "symmetry": "A (∥ b)", "relative_intensity": 0, "raman_active": true, "kinetic_energy": "O 87%", "motion": "shifts H₂O groups"}, {"frequency_cm-1": 367, "symmetry": "B (⊥ b)", "relative_intensity": 24, "raman_active": true, "kinetic_energy": "O 84%"}, {"frequency_cm-1": 370, "symmetry": "A (∥ b)", "relative_intensity": 0, "raman_active": true, "kinetic_energy": "O 84%"}, {"frequency_cm-1": 387, "symmetry": "B (⊥ b)", "relative_intensity": 3, "raman_active": true, "kinetic_energy": "O 90%", "motion": "shifts H₂O groups"}, {"frequency_cm-1": 391, "symmetry": "A (∥ b)", "relative_intensity": 0, "raman_active": true, "kinetic_energy": "O 89%", "motion": "shifts H₂O groups"}, {"frequency_cm-1": 431, "symmetry": "B (⊥ b)", "relative_intensity": 8, "raman_active": true, "kinetic_energy": "O 62%, H 37%"}, {"frequency_cm-1": 432, "symmetry": "A (∥ b)", "relative_intensity": 2, "raman_active": true, "kinetic_energy": "O 61%, H 37%"}, {"frequency_cm-1": 445, "symmetry": "A (∥ b)", "relative_intensity": 0, "raman_active": true, "kinetic_energy": "O 48%, H 44%"}, {"frequency_cm-1": 445, "symmetry": "B (⊥ b)", "relative_intensity": 4, "raman_active": true, "kinetic_energy": "O 76%, H 16%"}, {"frequency_cm-1": 449, "symmetry": "A (∥ b)", "relative_intensity": 2, "raman_active": true, "kinetic_energy": "O 82%"}, {"frequency_cm-1": 451, "symmetry": "B (⊥ b)", "relative_intensity": 3, "raman_active": true, "kinetic_energy": "O 53%, H 36%"}, {"frequency_cm-1": 484, "symmetry": "A (∥ b)", "relative_intensity": 0, "raman_active": true, "kinetic_energy": "O 70%, H 16%"}, {"frequency_cm-1": 489, "symmetry": "B (⊥ b)", "relative_intensity": 0, "raman_active": true, "kinetic_energy": "O 76%"}, {"frequency_cm-1": 540, "symmetry": "A (∥ b)", "relative_intensity": 10, "raman_active": true, "kinetic_energy": "H 90%", "motion": "turns H₂O groups"}, {"frequency_cm-1": 549, "symmetry": "B (⊥ b)", "relative_intensity": 1, "raman_active": true, "kinetic_energy": "H 87%", "motion": "turns H₂O groups"}, {"frequency_cm-1": 555, "symmetry": "A (∥ b)", "relative_intensity": 3, "raman_active": true, "kinetic_energy": "H 73%, O 22%", "motion": "turns H₂O groups"}, {"frequency_cm-1": 562, "symmetry": "B (⊥ b)", "relative_intensity": 4, "raman_active": true, "kinetic_energy": "H 53%, O 36%", "motion": "turns H₂O groups"}, {"frequency_cm-1": 578, "symmetry": "A (∥ b)", "relative_intensity": 3, "raman_active": true, "kinetic_energy": "O 70%, S 18%"}, {"frequency_cm-1": 593, "symmetry": "B (⊥ b)", "relative_intensity": 0, "raman_active": true, "kinetic_energy": "O 47%, H 43%"}, {"frequency_cm-1": 609, "symmetry": "B (⊥ b)", "relative_intensity": 1, "raman_active": true, "kinetic_energy": "O 68%, S 25%"}, {"frequency_cm-1": 614, "symmetry": "A (∥ b)", "relative_intensity": 0, "raman_active": true, "kinetic_energy": "O 62%, S 23%"}, {"frequency_cm-1": 624, "symmetry": "A (∥ b)", "relative_intensity": 6, "raman_active": true, "kinetic_energy": "H 86%", "motion": "turns H₂O groups"}, {"frequency_cm-1": 645, "symmetry": "B (⊥ b)", "relative_intensity": 8, "raman_active": true, "kinetic_energy": "H 86%", "motion": "turns H₂O groups"}, {"frequency_cm-1": 669, "symmetry": "A (∥ b)", "relative_intensity": 0, "raman_active": true, "kinetic_energy": "O 66%, S 19%"}, {"frequency_cm-1": 672, "symmetry": "B (⊥ b)", "relative_intensity": 2, "raman_active": true, "kinetic_energy": "O 68%, S 20%"}, {"frequency_cm-1": 706, "symmetry": "A (∥ b)", "relative_intensity": 5, "raman_active": true, "kinetic_energy": "H 91%", "motion": "turns H₂O groups"}, {"frequency_cm-1": 713, "symmetry": "B (⊥ b)", "relative_intensity": 7, "raman_active": true, "kinetic_energy": "H 94%", "motion": "turns H₂O groups"}, {"frequency_cm-1": 725, "symmetry": "A (∥ b)", "relative_intensity": 0, "raman_active": true, "kinetic_energy": "H 93%", "motion": "turns H₂O groups"}, {"frequency_cm-1": 731, "symmetry": "B (⊥ b)", "relative_intensity": 10, "raman_active": true, "kinetic_energy": "H 92%", "motion": "turns H₂O groups"}, {"frequency_cm-1": 733, "symmetry": "B (⊥ b)", "relative_intensity": 17, "raman_active": true, "kinetic_energy": "H 92%", "motion": "turns H₂O groups"}, {"frequency_cm-1": 745, "symmetry": "A (∥ b)", "relative_intensity": 2, "raman_active": true, "kinetic_energy": "H 92%", "motion": "turns H₂O groups"}, {"frequency_cm-1": 827, "symmetry": "B (⊥ b)", "relative_intensity": 10, "raman_active": true, "kinetic_energy": "H 90%", "motion": "turns H₂O groups"}, {"frequency_cm-1": 828, "symmetry": "A (∥ b)", "relative_intensity": 0, "raman_active": true, "kinetic_energy": "H 89%", "motion": "turns H₂O groups"}, {"frequency_cm-1": 886, "symmetry": "A (∥ b)", "relative_intensity": 21, "raman_active": true, "kinetic_energy": "O 72%, V 25%"}, {"frequency_cm-1": 921, "symmetry": "B (⊥ b)", "relative_intensity": 27, "raman_active": true, "kinetic_energy": "O 70%, V 27%"}, {"frequency_cm-1": 953, "symmetry": "B (⊥ b)", "relative_intensity": 80, "raman_active": true, "kinetic_energy": "O 42%, S 32%, H 25%", "motion": "stretches S–O"}, {"frequency_cm-1": 956, "symmetry": "A (∥ b)", "relative_intensity": 0, "raman_active": true, "kinetic_energy": "O 45%, S 33%, H 20%", "motion": "stretches S–O"}, {"frequency_cm-1": 976, "symmetry": "B (⊥ b)", "relative_intensity": 15, "raman_active": true, "kinetic_energy": "O 72%"}, {"frequency_cm-1": 978, "symmetry": "A (∥ b)", "relative_intensity": 1, "raman_active": true, "kinetic_energy": "O 71%"}, {"frequency_cm-1": 1001, "symmetry": "A (∥ b)", "relative_intensity": 1, "raman_active": true, "kinetic_energy": "O 49%, H 46%"}, {"frequency_cm-1": 1002, "symmetry": "B (⊥ b)", "relative_intensity": 10, "raman_active": true, "kinetic_energy": "O 49%, H 46%"}, {"frequency_cm-1": 1005, "symmetry": "B (⊥ b)", "relative_intensity": 7, "raman_active": true, "kinetic_energy": "O 66%, H 22%"}, {"frequency_cm-1": 1007, "symmetry": "A (∥ b)", "relative_intensity": 0, "raman_active": true, "kinetic_energy": "O 62%, H 27%"}, {"frequency_cm-1": 1131, "symmetry": "A (∥ b)", "relative_intensity": 17, "raman_active": true, "kinetic_energy": "O 61%, S 38%", "motion": "stretches S–O"}, {"frequency_cm-1": 1138, "symmetry": "B (⊥ b)", "relative_intensity": 32, "raman_active": true, "kinetic_energy": "O 61%, S 37%", "motion": "stretches S–O"}, {"frequency_cm-1": 1211, "symmetry": "A (∥ b)", "relative_intensity": 30, "raman_active": true, "kinetic_energy": "O 56%, S 44%", "motion": "stretches S–O"}, {"frequency_cm-1": 1238, "symmetry": "B (⊥ b)", "relative_intensity": 10, "raman_active": true, "kinetic_energy": "O 55%, S 44%", "motion": "stretches S–O"}, {"frequency_cm-1": 1635, "symmetry": "A (∥ b)", "relative_intensity": 6, "raman_active": true, "kinetic_energy": "H 93%", "motion": "bends H₂O groups"}, {"frequency_cm-1": 1638, "symmetry": "B (⊥ b)", "relative_intensity": 3, "raman_active": true, "kinetic_energy": "H 93%", "motion": "bends H₂O groups"}, {"frequency_cm-1": 1660, "symmetry": "A (∥ b)", "relative_intensity": 1, "raman_active": true, "kinetic_energy": "H 93%", "motion": "bends H₂O groups"}, {"frequency_cm-1": 1667, "symmetry": "B (⊥ b)", "relative_intensity": 0, "raman_active": true, "kinetic_energy": "H 94%", "motion": "bends H₂O groups"}, {"frequency_cm-1": 1676, "symmetry": "B (⊥ b)", "relative_intensity": 13, "raman_active": true, "kinetic_energy": "H 92%", "motion": "bends H₂O groups"}, {"frequency_cm-1": 1682, "symmetry": "A (∥ b)", "relative_intensity": 0, "raman_active": true, "kinetic_energy": "H 93%", "motion": "bends H₂O groups"}, {"frequency_cm-1": 3077, "symmetry": "A (∥ b)", "relative_intensity": 59, "raman_active": true, "kinetic_energy": "H 94%", "motion": "stretches O–H"}, {"frequency_cm-1": 3087, "symmetry": "B (⊥ b)", "relative_intensity": 100, "raman_active": true, "kinetic_energy": "H 93%", "motion": "stretches O–H"}, {"frequency_cm-1": 3380, "symmetry": "A (∥ b)", "relative_intensity": 48, "raman_active": true, "kinetic_energy": "H 94%", "motion": "stretches O–H"}, {"frequency_cm-1": 3396, "symmetry": "B (⊥ b)", "relative_intensity": 55, "raman_active": true, "kinetic_energy": "H 94%", "motion": "stretches O–H"}, {"frequency_cm-1": 3502, "symmetry": "A (∥ b)", "relative_intensity": 5, "raman_active": true, "kinetic_energy": "H 95%", "motion": "stretches O–H"}, {"frequency_cm-1": 3504, "symmetry": "B (⊥ b)", "relative_intensity": 37, "raman_active": true, "kinetic_energy": "H 95%", "motion": "stretches O–H"}, {"frequency_cm-1": 3523, "symmetry": "A (∥ b)", "relative_intensity": 45, "raman_active": true, "kinetic_energy": "H 95%", "motion": "stretches O–H"}, {"frequency_cm-1": 3530, "symmetry": "B (⊥ b)", "relative_intensity": 46, "raman_active": true, "kinetic_energy": "H 96%", "motion": "stretches O–H symmetrically"}, {"frequency_cm-1": 3571, "symmetry": "A (∥ b)", "relative_intensity": 19, "raman_active": true, "kinetic_energy": "H 93%", "motion": "stretches O–H"}, {"frequency_cm-1": 3581, "symmetry": "B (⊥ b)", "relative_intensity": 32, "raman_active": true, "kinetic_energy": "H 93%", "motion": "stretches O–H antisymmetrically"}, {"frequency_cm-1": 3694, "symmetry": "A (∥ b)", "relative_intensity": 0, "raman_active": true, "kinetic_energy": "H 94%", "motion": "stretches O–H"}, {"frequency_cm-1": 3694, "symmetry": "B (⊥ b)", "relative_intensity": 35, "raman_active": true, "kinetic_energy": "H 94%", "motion": "stretches O–H"}]}, "structure": {"cell": {"a": 6.217, "b": 9.854, "c": 6.709, "beta": 108.01}, "sites": [["Rb", "2a", 0.1933, -0.0026, 0.1858], ["V", "2a", 0.1196, 0.3441, 0.3781], ["H", "2a", 0.0259, 0.11, 0.6513], ["H", "2a", 0.191, 0.612, 0.2665], ["H", "2a", 0.2755, 0.5536, 0.6914], ["H", "2a", 0.3176, 0.4204, 0.8173], ["H", "2a", 0.3909, 0.688, 0.0752], ["H", "2a", 0.4663, 0.1974, 0.6925], ["S", "2a", 0.4182, 0.8482, 0.7333], ["O", "2a", 0.0427, 0.2898, 0.1408], ["O", "2a", 0.066, 0.5547, 0.2842], ["O", "2a", 0.1785, 0.2055, 0.5218], ["O", "2a", 0.1829, 0.8759, 0.589], ["O", "2a", 0.2202, 0.4607, 0.6883], ["O", "2a", 0.38, 0.7091, 0.2129], ["O", "2a", 0.4374, 0.3908, 0.3995], ["O", "2a", 0.4447, 0.7032, 0.7822], ["O", "2a", 0.4672, 0.9322, 0.9198]], "relaxed_in": "r²SCAN", "starting_structure": "a calculated one from the Materials Project"}, "ground_state": {"method": "r²SCAN", "program": "dft", "energy_above_hull_meV_per_atom": 4, "magnetic_order": "none"}, "notes_on_the_results": {"notes": ["The Born charges, as means over directions and each element's atoms, are 1.27 for Rb, 3.83 for V, 0.60 for H, 3.93 for S and −1.40 for O. A line's dipole needn't follow from the mean Born charges, since their principal values run from 2.84 to 4.81 for V, from 0.24 to 1.56 for H, from 3.21 to 5.16 for S and from −3.78 to −0.57 for O."]}, "run_times": {"this_property": ["r²SCAN DFPT Γ-point phonons, permittivity and Born charges with their ground state (36 atoms, 24 k-points, further k-points of its own for the field's response): 2.6 min on 16 vCPUs (Intel Xeon)."]}}